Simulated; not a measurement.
{"material": "InAs/ZnSe₀.₁₂₅Te₀.₈₇₅ on InAs(110)", "family": "junctions between semiconductors of different families", "design": {"substrate": "InAs", "face": "110", "first": "InAs", "second": "ZnSe0.125Te0.875"}, "junction": "InAs/ZnSe₀.₁₂₅Te₀.₈₇₅ on InAs(110)", "substrate": "InAs", "face": "110", "method": "VASP. Each layer is strained to the substrate's lattice and relaxed in r²SCAN+rVV10. Its band edges are HSE06's, plus the shift that spin–orbit coupling gives the valence edge in r²SCAN. A superlattice of the two, relaxed in r²SCAN, lines them up. An alloy's conduction edge is the centre of its lowest unfolded valley. Its valence edge comes from the centre of its cell's three top levels, split again by the standard three-band formula, with its parents' calculated splitting under this strain and the cell's own strength of spin–orbit coupling.", "check_against_measurements": {"summary": "Against 14 measured junctions between families, the barrier for holes missed by 0.38 eV on average and by up to 0.75. Ten have germanium or its tin alloy as one side, six of them from one laboratory, and all ten steps came out too large in size. Only two join a III–V to a II–VI, and both came out about 0.2 eV too small. The other two, with silicon and copper chloride, came out 0.6 eV too small, and silicon-rich layers were left out of these rules after that was seen. Ten were measured on (001), where the offset depends on the interface's make-up, and all were calculated on (110). Barriers for electrons missed by 0.34 on average, their changes were no better than predicting none, and the gaps weren't scored.", "properties": {"barrier for holes": {"bar": "missed, with values 0.38 eV off on average against a bar of 0.34, though its error in a change is 0.17 where predicting no change has 0.49", "least_change_taken_as_resolved": "0.65 eV"}}, "failed": {"barrier for electrons": "an error in a change of 0.34 eV, against a bar of 0.17 and 0.33 for predicting no change"}}, "limits": "The atoms are at rest and the interfaces abrupt. Each layer is taken as coherent and uniform, whether or not it could be grown so. This method's gaps are mostly too small, by up to about 0.3 eV in cubic III–V compounds, 0.5 in cubic II–VI ones and 0.9 in ZnO, so it can close a narrow gap that is really open. Real interfaces between families mix and dope each other, which is left out. Against the centre of the top levels in cells of 256 atoms, in r²SCAN without spin–orbit coupling, an alloy's valence edge was mostly within 0.04 eV, but up to 0.12 too low in alloys of very unlike anions, whose highest, partly localised level lay up to 0.18 above it. The small cell also mixes the valleys, so the conduction edge can lie 0.3 eV above the cell's lowest level, and is then uncertain by about 0.1.", "definition": "A barrier is the step in energy that a carrier meets in passing from the first layer into the second, as the mean of the superlattice's two interfaces. For electrons it is the second layer's conduction edge less the first's, and for holes the first layer's valence edge less the second's.", "barriers_eV": {"HSE06": {"electrons": 1.339, "holes": 0.283}, "HSE06 with spin–orbit coupling": {"electrons": 1.339, "holes": 0.157}}, "alignment_as_calculated": "of type I, with both carriers in the first layer, though its smaller barrier is near enough to zero for the method's error to change the type", "first_layer": {"material": "InAs", "cell": "four atoms", "unstrained_a_by_Vegards_law_A": 6.086, "mean_strain_in_plane_percent": 0.0, "strain_along_growth_axis_percent": -0.0, "mean_tensile_stress_in_plane_GPa": -0.0, "mean_bond_lengths_A": {"In–As": 2.635}, "band_gap_eV": {"HSE06": 0.407, "HSE06 with spin–orbit coupling": 0.3}, "HSE06_valleys_above_conduction_edge_eV": {"Γ": [-0.0], "L": [1.19, 1.19, 1.19, 1.19], "X": [1.74, 1.74, 1.74], "Δ": [1.8, 1.8, 1.8]}, "r2SCAN_splitting_of_top_two_valence_bands_eV": 0.0, "structure_before_relaxing": {"cell_A": [[4.303, 0.0, 0.0], [0.0, 6.086, 0.0], [0.0, 0.0, 4.303]], "symbols": ["In", "As", "In", "As"], "positions_A": [[0.0, 0.0, 1.076], [0.0, 1.522, 3.228], [2.152, 3.043, 3.228], [2.152, 4.564, 1.076]]}, "structure_after_relaxing": {"cell_A": [[4.303, 0.0, 0.0], [0.0, 6.086, 0.0], [0.0, 0.0, 4.303]], "symbols": ["In", "As", "In", "As"], "positions_A": [[0.0, 0.0, 1.076], [0.0, 1.522, 3.228], [2.152, 3.043, 3.228], [2.152, 4.564, 1.076]]}}, "second_layer": {"material": "ZnSe0.125Te0.875", "cell": "one special quasirandom structure of 32 atoms", "unstrained_a_by_Vegards_law_A": 6.032, "mean_strain_in_plane_percent": 0.9, "strain_along_growth_axis_percent": -0.58, "mean_tensile_stress_in_plane_GPa": 0.9, "mean_bond_lengths_A": {"Zn–Se": 2.506, "Zn–Te": 2.64}, "band_gap_eV": {"HSE06": 2.029, "HSE06 with spin–orbit coupling": 1.796}, "HSE06_valleys_above_conduction_edge_eV": {"Γ": [0.0], "L": [0.53, 0.55, 0.68, 0.65], "Δ": [0.95, 0.95, 0.97], "X": [1.02, 1.02, 0.96]}, "splitting_of_top_two_valence_bands_from_its_parents_under_this_strain_eV": 0.067, "small_cells_own_highest_level_above_the_valence_edge_eV": 0.004, "structure_before_relaxing": {"cell_A": [[8.607, 0.0, 0.0], [0.0, 12.172, 0.0], [0.0, 0.0, 8.485]], "symbols": ["Zn", "Se", "Zn", "Te", "Zn", "Te", "Zn", "Se", "Zn", "Te", "Zn", "Te", "Zn", "Te", "Zn", "Te", "Zn", "Te", "Zn", "Te", "Zn", "Te", "Zn", "Te", "Zn", "Te", "Zn", "Te", "Zn", "Te", "Zn", "Te"], "positions_A": [[0.0, 0.0, 1.061], [0.0, 1.522, 3.182], [2.152, 3.043, 3.182], [2.152, 4.564, 1.061], [0.0, 0.0, 5.303], [0.0, 1.522, 7.424], [2.152, 3.043, 7.424], [2.152, 4.564, 5.303], [0.0, 6.086, 1.061], [0.0, 7.608, 3.182], [2.152, 9.129, 3.182], [2.152, 10.65, 1.061], [0.0, 6.086, 5.303], [0.0, 7.608, 7.424], [2.152, 9.129, 7.424], [2.152, 10.65, 5.303], [4.303, 0.0, 1.061], [4.303, 1.522, 3.182], [6.455, 3.043, 3.182], [6.455, 4.564, 1.061], [4.303, 0.0, 5.303], [4.303, 1.522, 7.424], [6.455, 3.043, 7.424], [6.455, 4.564, 5.303], [4.303, 6.086, 1.061], [4.303, 7.608, 3.182], [6.455, 9.129, 3.182], [6.455, 10.65, 1.061], [4.303, 6.086, 5.303], [4.303, 7.608, 7.424], [6.455, 9.129, 7.424], [6.455, 10.65, 5.303]]}, "structure_after_relaxing": {"cell_A": [[8.607, 0.0, 0.0], [0.0, 12.172, 0.0], [0.0, 0.0, 8.481]], "symbols": ["Zn", "Se", "Zn", "Te", "Zn", "Te", "Zn", "Se", "Zn", "Te", "Zn", "Te", "Zn", "Te", "Zn", "Te", "Zn", "Te", "Zn", "Te", "Zn", "Te", "Zn", "Te", "Zn", "Te", "Zn", "Te", "Zn", "Te", "Zn", "Te"], "positions_A": [[0.021, 0.092, 1.152], [0.027, 1.551, 3.193], [2.062, 3.04, 3.269], [2.135, 4.539, 1.073], [-0.001, 0.084, 5.207], [0.016, 1.553, 7.409], [2.145, 3.114, 7.321], [2.131, 4.543, 5.28], [0.002, 6.072, 1.058], [0.013, 7.592, 3.195], [2.152, 9.126, 3.187], [2.138, 10.682, 1.075], [0.091, 5.998, 5.296], [0.012, 7.589, 7.401], [2.145, 9.133, 7.424], [2.131, 10.686, 5.293], [4.288, 0.024, 1.065], [4.289, 1.564, 3.197], [6.563, 2.942, 3.189], [6.467, 4.544, 1.087], [4.301, -0.004, 5.295], [4.285, 1.559, 7.405], [6.458, 3.041, 7.422], [6.472, 4.545, 5.28], [4.294, 6.056, 1.074], [4.287, 7.587, 3.202], [6.452, 9.106, 3.19], [6.47, 10.69, 1.073], [4.21, 5.963, 5.284], [4.292, 7.581, 7.4], [6.464, 9.126, 7.409], [6.472, 10.688, 5.285]]}}, "superlattice_before_relaxing": {"cell_A": [[8.607, 0.0, 0.0], [0.0, 12.172, 0.0], [0.0, 0.0, 34.175]], "symbols": ["In", "As", "In", "As", "In", "As", "In", "As", "In", "As", "In", "As", "In", "As", "In", "As", "In", "As", "In", "As", "In", "As", "In", "As", "In", "As", "In", "As", "In", "As", "In", "As", "In", "As", "In", "As", "In", "As", "In", "As", "In", "As", "In", "As", "In", "As", "In", "As", "In", "As", "In", "As", "In", "As", "In", "As", "In", "As", "In", "As", "In", "As", "In", "As", "Zn", "Se", "Zn", "Te", "Zn", "Te", "Zn", "Se", "Zn", "Te", "Zn", "Te", "Zn", "Te", "Zn", "Te", "Zn", "Te", "Zn", "Te", "Zn", "Te", "Zn", "Te", "Zn", "Te", "Zn", "Te", "Zn", "Te", "Zn", "Te", "Zn", "Se", "Zn", "Te", "Zn", "Te", "Zn", "Se", "Zn", "Te", "Zn", "Te", "Zn", "Te", "Zn", "Te", "Zn", "Te", "Zn", "Te", "Zn", "Te", "Zn", "Te", "Zn", "Te", "Zn", "Te", "Zn", "Te", "Zn", "Te"], "positions_A": [[8.607, 0.0, 1.076], [8.607, 1.522, 3.228], [2.152, 3.043, 3.228], [2.152, 4.564, 1.076], [8.607, 0.0, 5.379], [8.607, 1.522, 7.531], [2.152, 3.043, 7.531], [2.152, 4.564, 5.379], [8.607, 0.0, 9.683], [8.607, 1.522, 11.834], [2.152, 3.043, 11.834], [2.152, 4.564, 9.683], [8.607, 0.0, 13.986], [8.607, 1.522, 16.138], [2.152, 3.043, 16.138], [2.152, 4.564, 13.986], [8.607, 6.086, 1.076], [8.607, 7.608, 3.228], [2.152, 9.129, 3.228], [2.152, 10.65, 1.076], [8.607, 6.086, 5.379], [8.607, 7.608, 7.531], [2.152, 9.129, 7.531], [2.152, 10.65, 5.379], [8.607, 6.086, 9.683], [8.607, 7.608, 11.834], [2.152, 9.129, 11.834], [2.152, 10.65, 9.683], [8.607, 6.086, 13.986], [8.607, 7.608, 16.138], [2.152, 9.129, 16.138], [2.152, 10.65, 13.986], [4.303, 0.0, 1.076], [4.303, 1.522, 3.228], [6.455, 3.043, 3.228], [6.455, 4.564, 1.076], [4.303, 0.0, 5.379], [4.303, 1.522, 7.531], [6.455, 3.043, 7.531], [6.455, 4.564, 5.379], [4.303, 0.0, 9.683], [4.303, 1.522, 11.834], [6.455, 3.043, 11.834], [6.455, 4.564, 9.683], [4.303, 0.0, 13.986], [4.303, 1.522, 16.138], [6.455, 3.043, 16.138], [6.455, 4.564, 13.986], [4.303, 6.086, 1.076], [4.303, 7.608, 3.228], [6.455, 9.129, 3.228], [6.455, 10.65, 1.076], [4.303, 6.086, 5.379], [4.303, 7.608, 7.531], [6.455, 9.129, 7.531], [6.455, 10.65, 5.379], [4.303, 6.086, 9.683], [4.303, 7.608, 11.834], [6.455, 9.129, 11.834], [6.455, 10.65, 9.683], [4.303, 6.086, 13.986], [4.303, 7.608, 16.138], [6.455, 9.129, 16.138], [6.455, 10.65, 13.986], [0.021, 0.092, 18.366], [0.027, 1.551, 20.406], [2.062, 3.04, 20.483], [2.135, 4.539, 18.286], [8.606, 0.084, 22.421], [0.016, 1.553, 24.622], [2.145, 3.114, 24.535], [2.131, 4.543, 22.493], [0.002, 6.072, 18.272], [0.013, 7.592, 20.409], [2.152, 9.126, 20.401], [2.138, 10.682, 18.289], [0.091, 5.998, 22.509], [0.012, 7.589, 24.615], [2.145, 9.133, 24.638], [2.131, 10.686, 22.507], [4.288, 0.024, 18.279], [4.289, 1.564, 20.41], [6.563, 2.942, 20.403], [6.467, 4.544, 18.301], [4.301, 12.168, 22.509], [4.285, 1.559, 24.618], [6.458, 3.041, 24.636], [6.472, 4.545, 22.494], [4.294, 6.056, 18.288], [4.287, 7.587, 20.416], [6.452, 9.106, 20.404], [6.47, 10.69, 18.287], [4.21, 5.963, 22.498], [4.292, 7.581, 24.613], [6.464, 9.126, 24.623], [6.472, 10.688, 22.499], [0.021, 0.092, 26.847], [0.027, 1.551, 28.887], [2.062, 3.04, 28.964], [2.135, 4.539, 26.767], [8.606, 0.084, 30.902], [0.016, 1.553, 33.103], [2.145, 3.114, 33.015], [2.131, 4.543, 30.974], [0.002, 6.072, 26.753], [0.013, 7.592, 28.89], [2.152, 9.126, 28.881], [2.138, 10.682, 26.77], [0.091, 5.998, 30.99], [0.012, 7.589, 33.095], [2.145, 9.133, 33.119], [2.131, 10.686, 30.988], [4.288, 0.024, 26.76], [4.289, 1.564, 28.891], [6.563, 2.942, 28.884], [6.467, 4.544, 26.782], [4.301, 12.168, 30.99], [4.285, 1.559, 33.099], [6.458, 3.041, 33.117], [6.472, 4.545, 30.975], [4.294, 6.056, 26.769], [4.287, 7.587, 28.896], [6.452, 9.106, 28.884], [6.47, 10.69, 26.768], [4.21, 5.963, 30.978], [4.292, 7.581, 33.094], [6.464, 9.126, 33.104], [6.472, 10.688, 30.98]]}, "superlattice_after_relaxing": {"cell_A": [[8.607, 0.0, 0.0], [0.0, 12.172, 0.0], [0.0, 0.0, 34.175]], "symbols": ["In", "As", "In", "As", "In", "As", "In", "As", "In", "As", "In", "As", "In", "As", "In", "As", "In", "As", "In", "As", "In", "As", "In", "As", "In", "As", "In", "As", "In", "As", "In", "As", "In", "As", "In", "As", "In", "As", "In", "As", "In", "As", "In", "As", "In", "As", "In", "As", "In", "As", "In", "As", "In", "As", "In", "As", "In", "As", "In", "As", "In", "As", "In", "As", "Zn", "Se", "Zn", "Te", "Zn", "Te", "Zn", "Se", "Zn", "Te", "Zn", "Te", "Zn", "Te", "Zn", "Te", "Zn", "Te", "Zn", "Te", "Zn", "Te", "Zn", "Te", "Zn", "Te", "Zn", "Te", "Zn", "Te", "Zn", "Te", "Zn", "Se", "Zn", "Te", "Zn", "Te", "Zn", "Se", "Zn", "Te", "Zn", "Te", "Zn", "Te", "Zn", "Te", "Zn", "Te", "Zn", "Te", "Zn", "Te", "Zn", "Te", "Zn", "Te", "Zn", "Te", "Zn", "Te", "Zn", "Te"], "positions_A": [[8.614, -0.102, 1.148], [8.609, 1.495, 3.233], [2.155, 3.018, 3.161], [2.155, 4.502, 0.981], [8.612, -0.024, 5.392], [8.612, 1.496, 7.544], [2.155, 3.02, 7.507], [2.155, 4.527, 5.34], [8.612, -0.021, 9.705], [8.61, 1.487, 11.872], [2.153, 3.017, 11.822], [2.155, 4.535, 9.668], [8.608, -0.026, 14.048], [8.603, 1.456, 16.229], [2.148, 2.936, 16.036], [2.155, 4.551, 13.97], [8.614, 5.984, 1.202], [8.608, 7.596, 3.263], [2.154, 9.115, 3.207], [2.158, 10.577, 1.022], [8.612, 6.055, 5.399], [8.611, 7.58, 7.543], [2.155, 9.103, 7.522], [2.155, 10.623, 5.372], [8.611, 6.058, 9.693], [8.61, 7.578, 11.843], [2.153, 9.101, 11.814], [2.155, 10.628, 9.671], [8.607, 6.071, 14.009], [8.602, 7.543, 16.186], [2.147, 9.031, 16.038], [2.154, 10.627, 13.961], [4.303, -0.099, 1.174], [4.309, 1.498, 3.252], [6.459, 3.023, 3.203], [6.457, 4.505, 1.038], [4.306, -0.027, 5.4], [4.307, 1.499, 7.542], [6.46, 3.017, 7.521], [6.46, 4.532, 5.369], [4.307, -0.024, 9.693], [4.305, 1.493, 11.845], [6.459, 3.013, 11.816], [6.46, 4.538, 9.672], [4.302, -0.018, 14.009], [4.303, 1.451, 16.184], [6.455, 2.939, 16.014], [6.453, 4.552, 13.953], [4.302, 5.991, 1.19], [4.308, 7.597, 3.259], [6.459, 9.123, 3.194], [6.456, 10.577, 0.998], [4.307, 6.054, 5.396], [4.307, 7.579, 7.543], [6.46, 9.103, 7.518], [6.46, 10.625, 5.366], [4.307, 6.058, 9.697], [4.306, 7.58, 11.848], [6.459, 9.102, 11.816], [6.46, 10.628, 9.67], [4.305, 6.081, 14.022], [4.302, 7.539, 16.215], [6.454, 9.041, 16.052], [6.453, 10.629, 13.966], [0.007, 0.199, 18.31], [0.018, 1.586, 20.415], [2.054, 3.06, 20.523], [2.12, 4.601, 18.356], [8.596, 0.104, 22.418], [0.018, 1.58, 24.616], [2.144, 3.149, 24.544], [2.135, 4.578, 22.51], [-0.009, 6.171, 18.173], [0.01, 7.607, 20.392], [2.15, 9.137, 20.41], [2.126, 10.748, 18.324], [0.09, 6.019, 22.504], [0.013, 7.621, 24.606], [2.143, 9.171, 24.639], [2.128, 10.716, 22.503], [4.287, 0.099, 18.195], [4.285, 1.594, 20.385], [6.557, 2.981, 20.417], [6.463, 4.602, 18.319], [4.297, 12.203, 22.488], [4.279, 1.582, 24.613], [6.456, 3.055, 24.638], [6.467, 4.577, 22.505], [4.284, 6.133, 18.193], [4.287, 7.606, 20.389], [6.453, 9.122, 20.425], [6.47, 10.756, 18.347], [4.21, 6.005, 22.484], [4.285, 7.611, 24.608], [6.459, 9.145, 24.634], [6.464, 10.712, 22.511], [0.015, 0.121, 26.84], [0.02, 1.586, 28.871], [2.059, 3.061, 28.964], [2.127, 4.571, 26.774], [8.607, 0.105, 30.864], [0.019, 1.624, 33.032], [2.15, 3.224, 33.086], [2.136, 4.566, 30.971], [-0.002, 6.111, 26.746], [0.011, 7.617, 28.894], [2.152, 9.146, 28.899], [2.132, 10.708, 26.781], [0.093, 6.007, 30.983], [0.017, 7.644, 33.065], [2.149, 9.217, 33.196], [2.133, 10.716, 31.003], [4.285, 0.041, 26.754], [4.291, 1.593, 28.883], [6.56, 2.988, 28.9], [6.467, 4.572, 26.781], [4.305, 12.196, 30.978], [4.288, 1.625, 33.074], [6.46, 3.134, 33.221], [6.47, 4.568, 31.004], [4.289, 6.075, 26.756], [4.29, 7.615, 28.882], [6.454, 9.134, 28.904], [6.47, 10.712, 26.777], [4.21, 5.989, 30.954], [4.288, 7.642, 33.039], [6.459, 9.192, 33.179], [6.476, 10.713, 31.0]]}, "run_times": ["r²SCAN+rVV10 relaxation of a strained layer in VASP, 2 runs (4 to 32 atoms): 54 to 4,959 s each on 16 vCPUs (AMD EPYC, Intel Xeon).", "r²SCAN and HSE06 levels of a strained layer in VASP, 2 runs (4 to 32 atoms): 94 to 2,810 s each on 16 vCPUs (AMD EPYC, Intel Xeon).", "r²SCAN levels of a strained layer, without and with spin–orbit coupling, in VASP, 2 runs (4 to 32 atoms): 46 to 1,098 s each on 16 vCPUs (AMD EPYC).", "r²SCAN relaxation of the superlattice in VASP (128 atoms): 3,838 s on 60 vCPUs (AMD EPYC)."]}